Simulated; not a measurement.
{"series": "Fluorite oxides with 2 Al on cation sites and 2 Ta on cation sites, in a cell of 32 formula units, as a (001) film at -2% strain", "what_changes": "the host", "about": "These values are gathered from the members' own records, and the series may have further members that aren't given here. A pair of members is compared in the methods that have both. The methods disagree on it if two put it in opposite orders, each by more than any stated margin, and it's otherwise too close to tell if one is within that margin. Signs are counted likewise. A percentage is null where the mean size is within the margin. Agreement between methods doesn't show that they're right.", "quantities": [{"quantity": "the monoclinic (P2₁/c) phase's energy over that of the polar phase in the film's named orientation, in meV per formula unit", "methods_and_checks": ["DFT, from structures that the learned potential PET-MAD proposed. Each semilocal functional has its own relaxations, and any other method is a single point on those of r²SCAN+rVV10. A film is a bulk cell, strained from its own composition's stress-free polar phase. This phase takes its lowest orientation on that plane in r²SCAN+rVV10, while the polar one that it's set against isn't turned. The other methods mostly keep that orientation, which needn't be their lowest. The nearest checks against measurements follow, for r²SCAN+rVV10. The tetragonal phase's energy over the monoclinic's at 0 K, against the heats of that change in hot HfO2 and ZrO2: 28% too high on 2 values (mark 30%); the change is 98% off. This missed our marks. Whether the dopants with which one lab found a high remanent polarisation (Y, La, Sr, Ba, Nd, Sm and Er) favour polar over monoclinic HfO2, at 6.25%, more than those with a low one (Al, Ga, In, Mg, Co and Ni): 42 of 42 pairs go the right way. This met our marks. The order within either group wasn't tested. Which way HfO2's phases move with more Y, Sr, Ba, Mg or Ce, against experiment: 5 of 6 go the right way. This met our marks. The wrong one is Mg's."], "members": [{"member": "Hf0.5Zr0.5O2", "r²SCAN+rVV10": -32.9, "r²SCAN": -46.0, "PBEsol": -49.1, "LDA": -39.0, "HSE06": -55.3}, {"member": "HfO2", "r²SCAN+rVV10": -39.9, "r²SCAN": -53.0, "PBEsol": -54.8, "LDA": -46.3, "HSE06": -60.1}, {"member": "ZrO2", "r²SCAN+rVV10": -29.8, "r²SCAN": -42.4, "PBEsol": -45.8, "LDA": -34.9, "HSE06": -51.7}], "agreement": {"margin": 2.0, "all methods": {"on_each_member's_sign": {"agree": 3, "disagree": 0}, "on_each_pair's_order": {"agree": 3, "disagree": 0}}, "r²SCAN against r²SCAN+rVV10": {"on_each_member's_sign": {"agree": 3, "disagree": 0}, "on_each_pair's_order": {"agree": 3, "disagree": 0}, "mean_difference": -12.9, "mean_absolute_difference_as_percent_of_the_mean_size": 37.8, "mean_absolute_difference_in_changes_between_members_as_percent_of_their_mean_size": 5.0}, "PBEsol against r²SCAN+rVV10": {"on_each_member's_sign": {"agree": 3, "disagree": 0}, "on_each_pair's_order": {"agree": 3, "disagree": 0}, "mean_difference": -15.7, "mean_absolute_difference_as_percent_of_the_mean_size": 45.9, "mean_absolute_difference_in_changes_between_members_as_percent_of_their_mean_size": 12.9}, "LDA against r²SCAN+rVV10": {"on_each_member's_sign": {"agree": 3, "disagree": 0}, "on_each_pair's_order": {"agree": 3, "disagree": 0}, "mean_difference": -5.87, "mean_absolute_difference_as_percent_of_the_mean_size": 17.2, "mean_absolute_difference_in_changes_between_members_as_percent_of_their_mean_size": 12.9}, "HSE06 against r²SCAN+rVV10": {"on_each_member's_sign": {"agree": 3, "disagree": 0}, "on_each_pair's_order": {"agree": 3, "disagree": 0}, "mean_difference": -21.5, "mean_absolute_difference_as_percent_of_the_mean_size": 62.9, "mean_absolute_difference_in_changes_between_members_as_percent_of_their_mean_size": 21.8}}}, {"quantity": "the tetragonal (P4₂/nmc) phase's energy over that of the polar phase in the film's named orientation, in meV per formula unit", "methods_and_checks": ["DFT, from structures that the learned potential PET-MAD proposed. Each semilocal functional has its own relaxations, and any other method is a single point on those of r²SCAN+rVV10. A film is a bulk cell, strained from its own composition's stress-free polar phase. This phase takes its lowest orientation on that plane in r²SCAN+rVV10, while the polar one that it's set against isn't turned. The other methods mostly keep that orientation, which needn't be their lowest. The nearest checks against measurements follow, for r²SCAN+rVV10. The tetragonal phase's energy over the monoclinic's at 0 K, against the heats of that change in hot HfO2 and ZrO2: 28% too high on 2 values (mark 30%); the change is 98% off. This missed our marks. Whether the dopants with which one lab found a high remanent polarisation (Y, La, Sr, Ba, Nd, Sm and Er) favour polar over monoclinic HfO2, at 6.25%, more than those with a low one (Al, Ga, In, Mg, Co and Ni): 42 of 42 pairs go the right way. This met our marks. The order within either group wasn't tested. Which way HfO2's phases move with more Y, Sr, Ba, Mg or Ce, against experiment: 5 of 6 go the right way. This met our marks. The wrong one is Mg's."], "members": [{"member": "Hf0.5Zr0.5O2", "note": "Its own record lists a doubt. The cell that is listed as tetragonal is so only on average. It has distorted with the cell's own period, and only 36% of the Hf and Zr that could have eight bonds keep them. An undistorted tetragonal phase would lie higher.", "r²SCAN+rVV10": 14.7, "r²SCAN": 10.7, "PBEsol": 12.9, "LDA": 12.7, "HSE06": 1.7}, {"member": "HfO2", "note": "Its own record lists a doubt. The cell that is listed as tetragonal is so only on average. It has distorted with the cell's own period, and only 29% of the Hf and Zr that could have eight bonds keep them. An undistorted tetragonal phase would lie higher.", "r²SCAN+rVV10": 22.5, "r²SCAN": 18.2, "PBEsol": 17.0, "LDA": 17.9, "HSE06": 5.4}, {"member": "ZrO2", "r²SCAN+rVV10": 4.7, "r²SCAN": 5.8, "PBEsol": 6.7, "LDA": -7.2, "HSE06": 4.7}], "agreement": {"margin": 2.0, "all methods": {"on_each_member's_sign": {"agree": 1, "disagree": 1, "too_close_to_tell": 1}, "on_each_pair's_order": {"agree": 1, "disagree": 1, "too_close_to_tell": 1}}, "r²SCAN against r²SCAN+rVV10": {"on_each_member's_sign": {"agree": 3, "disagree": 0}, "on_each_pair's_order": {"agree": 3, "disagree": 0}, "mean_difference": -2.4, "mean_absolute_difference_as_percent_of_the_mean_size": 22.4, "mean_absolute_difference_in_changes_between_members_as_percent_of_their_mean_size": 30.3}, "PBEsol against r²SCAN+rVV10": {"on_each_member's_sign": {"agree": 3, "disagree": 0}, "on_each_pair's_order": {"agree": 3, "disagree": 0}, "mean_difference": -1.77, "mean_absolute_difference_as_percent_of_the_mean_size": 22.2, "mean_absolute_difference_in_changes_between_members_as_percent_of_their_mean_size": 42.1}, "LDA against r²SCAN+rVV10": {"on_each_member's_sign": {"agree": 2, "disagree": 1}, "on_each_pair's_order": {"agree": 3, "disagree": 0}, "mean_difference": -6.17, "mean_absolute_difference_as_percent_of_the_mean_size": 44.2, "mean_absolute_difference_in_changes_between_members_as_percent_of_their_mean_size": 55.6}, "HSE06 against r²SCAN+rVV10": {"on_each_member's_sign": {"agree": 2, "disagree": 0, "too_close_to_tell": 1}, "on_each_pair's_order": {"agree": 1, "disagree": 1, "too_close_to_tell": 1}, "mean_difference": -10.0, "mean_absolute_difference_as_percent_of_the_mean_size": 71.8, "mean_absolute_difference_in_changes_between_members_as_percent_of_their_mean_size": 96.1}}}, {"quantity": "the best-oriented polar phase's energy over that of the polar phase in the film's named orientation, in meV per formula unit", "methods_and_checks": ["DFT, from structures that the learned potential PET-MAD proposed. Each semilocal functional has its own relaxations, and any other method is a single point on those of r²SCAN+rVV10. A film is a bulk cell, strained from its own composition's stress-free polar phase. This phase takes its lowest orientation on that plane in r²SCAN+rVV10, while the polar one that it's set against isn't turned. The other methods mostly keep that orientation, which needn't be their lowest. The nearest checks against measurements follow, for r²SCAN+rVV10. The tetragonal phase's energy over the monoclinic's at 0 K, against the heats of that change in hot HfO2 and ZrO2: 28% too high on 2 values (mark 30%); the change is 98% off. This missed our marks. Whether the dopants with which one lab found a high remanent polarisation (Y, La, Sr, Ba, Nd, Sm and Er) favour polar over monoclinic HfO2, at 6.25%, more than those with a low one (Al, Ga, In, Mg, Co and Ni): 42 of 42 pairs go the right way. This met our marks. The order within either group wasn't tested. Which way HfO2's phases move with more Y, Sr, Ba, Mg or Ce, against experiment: 5 of 6 go the right way. This met our marks. The wrong one is Mg's."], "members": [{"member": "Hf0.5Zr0.5O2", "r²SCAN+rVV10": -13.8, "r²SCAN": -10.8, "PBEsol": -14.6, "LDA": -17.9, "HSE06": -19.6}, {"member": "HfO2", "r²SCAN+rVV10": -14.0, "r²SCAN": -10.2, "PBEsol": -14.6, "LDA": -17.5, "HSE06": -26.3}, {"member": "ZrO2", "r²SCAN+rVV10": -12.9, "r²SCAN": -9.4, "PBEsol": -13.7, "LDA": -17.5, "HSE06": -12.5}], "agreement": {"margin": 2.0, "all methods": {"on_each_member's_sign": {"agree": 3, "disagree": 0}, "on_each_pair's_order": {"agree": 0, "disagree": 0, "too_close_to_tell": 3}}, "r²SCAN against r²SCAN+rVV10": {"on_each_member's_sign": {"agree": 3, "disagree": 0}, "on_each_pair's_order": {"agree": 0, "disagree": 0, "too_close_to_tell": 3}, "mean_difference": 3.43, "mean_absolute_difference_as_percent_of_the_mean_size": 25.3, "mean_absolute_difference_in_changes_between_members_as_percent_of_their_mean_size": null}, "PBEsol against r²SCAN+rVV10": {"on_each_member's_sign": {"agree": 3, "disagree": 0}, "on_each_pair's_order": {"agree": 0, "disagree": 0, "too_close_to_tell": 3}, "mean_difference": -0.733, "mean_absolute_difference_as_percent_of_the_mean_size": 5.4, "mean_absolute_difference_in_changes_between_members_as_percent_of_their_mean_size": null}, "LDA against r²SCAN+rVV10": {"on_each_member's_sign": {"agree": 3, "disagree": 0}, "on_each_pair's_order": {"agree": 0, "disagree": 0, "too_close_to_tell": 3}, "mean_difference": -4.07, "mean_absolute_difference_as_percent_of_the_mean_size": 30.0, "mean_absolute_difference_in_changes_between_members_as_percent_of_their_mean_size": null}, "HSE06 against r²SCAN+rVV10": {"on_each_member's_sign": {"agree": 3, "disagree": 0}, "on_each_pair's_order": {"agree": 0, "disagree": 0, "too_close_to_tell": 3}, "mean_difference": -5.9, "mean_absolute_difference_as_percent_of_the_mean_size": 45.5, "mean_absolute_difference_in_changes_between_members_as_percent_of_their_mean_size": null}}}, {"quantity": "the polar phase's gap, in eV", "methods_and_checks": ["DFT, from structures that the learned potential PET-MAD proposed. Each semilocal functional has its own relaxations, and any other method is a single point on those of r²SCAN+rVV10. A film is a bulk cell, strained from its own composition's stress-free polar phase. The gap counts a defect's level. The nearest checks against measurements follow. The HSE06 gap, against a film of Hf0.5Zr0.5O2: 6% too high on 1 value (mark 10%). This met our marks."], "members": [{"member": "Hf0.5Zr0.5O2", "r²SCAN+rVV10": 4.15, "r²SCAN": 4.17, "PBEsol": 3.65, "LDA": 3.64, "HSE06": 5.3}, {"member": "HfO2", "r²SCAN+rVV10": 4.24, "r²SCAN": 4.25, "PBEsol": 3.73, "LDA": 3.71, "HSE06": 5.4}, {"member": "ZrO2", "r²SCAN+rVV10": 4.12, "r²SCAN": 4.14, "PBEsol": 3.62, "LDA": 3.6, "HSE06": 5.25}], "agreement": {"margin": 0.03, "all methods": {"on_each_member's_sign": {"agree": 3, "disagree": 0}, "on_each_pair's_order": {"agree": 2, "disagree": 0, "too_close_to_tell": 1}}, "r²SCAN against r²SCAN+rVV10": {"on_each_member's_sign": {"agree": 3, "disagree": 0}, "on_each_pair's_order": {"agree": 2, "disagree": 0, "too_close_to_tell": 1}, "mean_difference": 0.0167, "mean_absolute_difference_as_percent_of_the_mean_size": 0.4, "mean_absolute_difference_in_changes_between_members_as_percent_of_their_mean_size": 8.3}, "PBEsol against r²SCAN+rVV10": {"on_each_member's_sign": {"agree": 3, "disagree": 0}, "on_each_pair's_order": {"agree": 2, "disagree": 0, "too_close_to_tell": 1}, "mean_difference": -0.503, "mean_absolute_difference_as_percent_of_the_mean_size": 12.1, "mean_absolute_difference_in_changes_between_members_as_percent_of_their_mean_size": 8.3}, "LDA against r²SCAN+rVV10": {"on_each_member's_sign": {"agree": 3, "disagree": 0}, "on_each_pair's_order": {"agree": 2, "disagree": 0, "too_close_to_tell": 1}, "mean_difference": -0.52, "mean_absolute_difference_as_percent_of_the_mean_size": 12.5, "mean_absolute_difference_in_changes_between_members_as_percent_of_their_mean_size": 16.7}, "HSE06 against r²SCAN+rVV10": {"on_each_member's_sign": {"agree": 3, "disagree": 0}, "on_each_pair's_order": {"agree": 2, "disagree": 0, "too_close_to_tell": 1}, "mean_difference": 1.15, "mean_absolute_difference_as_percent_of_the_mean_size": 27.5, "mean_absolute_difference_in_changes_between_members_as_percent_of_their_mean_size": 25.0}}}, {"quantity": "the barrier to uniform reversal by the tetragonal structure, in meV per formula unit", "methods_and_checks": ["DFT, from structures that the learned potential PET-MAD proposed. Each semilocal functional has its own relaxations, and any other method is a single point on those of r²SCAN+rVV10. A film is a bulk cell, strained from its own composition's stress-free polar phase. A barrier is its top over the starting state, so it leaves out the larger climb from any lower structure on the way. Barriers have no measured values. The nearest checks against measurements follow, for r²SCAN+rVV10. The steepest slope of a uniform reversal's energy against its polarisation, on the route where it's least, against the coercive fields along c of (111) HfO2 films with Ce, Y or Zr: 7.7 times as large on 5 values (mark 50%). This missed our marks. Films switch by nuclei and moving walls."], "members": [{"member": "Hf0.5Zr0.5O2", "r²SCAN+rVV10": 66.1, "r²SCAN": 63.4, "PBEsol": 62.2, "LDA": 58.9, "HSE06": 58.7}, {"member": "HfO2", "r²SCAN+rVV10": 75.8, "r²SCAN": 71.4, "PBEsol": 79.3, "LDA": 84.6, "HSE06": 69.3}, {"member": "ZrO2", "r²SCAN+rVV10": 40.6, "r²SCAN": 38.0, "PBEsol": 38.5, "LDA": 35.2, "HSE06": 36.5}], "agreement": {"margin": 2.0, "all methods": {"on_each_member's_sign": {"agree": 3, "disagree": 0}, "on_each_pair's_order": {"agree": 3, "disagree": 0}}, "r²SCAN against r²SCAN+rVV10": {"on_each_member's_sign": {"agree": 3, "disagree": 0}, "on_each_pair's_order": {"agree": 3, "disagree": 0}, "mean_difference": -3.23, "mean_absolute_difference_as_percent_of_the_mean_size": 5.3, "mean_absolute_difference_in_changes_between_members_as_percent_of_their_mean_size": 5.1}, "PBEsol against r²SCAN+rVV10": {"on_each_member's_sign": {"agree": 3, "disagree": 0}, "on_each_pair's_order": {"agree": 3, "disagree": 0}, "mean_difference": -0.833, "mean_absolute_difference_as_percent_of_the_mean_size": 5.2, "mean_absolute_difference_in_changes_between_members_as_percent_of_their_mean_size": 21.0}, "LDA against r²SCAN+rVV10": {"on_each_member's_sign": {"agree": 3, "disagree": 0}, "on_each_pair's_order": {"agree": 3, "disagree": 0}, "mean_difference": -1.27, "mean_absolute_difference_as_percent_of_the_mean_size": 11.7, "mean_absolute_difference_in_changes_between_members_as_percent_of_their_mean_size": 45.5}, "HSE06 against r²SCAN+rVV10": {"on_each_member's_sign": {"agree": 3, "disagree": 0}, "on_each_pair's_order": {"agree": 3, "disagree": 0}, "mean_difference": -6.0, "mean_absolute_difference_as_percent_of_the_mean_size": 9.9, "mean_absolute_difference_in_changes_between_members_as_percent_of_their_mean_size": 9.4}}}, {"quantity": "the barrier to uniform reversal across the cation planes, in meV per formula unit", "methods_and_checks": ["DFT, from structures that the learned potential PET-MAD proposed. Each semilocal functional has its own relaxations, and any other method is a single point on those of r²SCAN+rVV10. A film is a bulk cell, strained from its own composition's stress-free polar phase. A barrier is its top over the starting state, so it leaves out the larger climb from any lower structure on the way. Barriers have no measured values. The nearest checks against measurements follow, for r²SCAN+rVV10. The steepest slope of a uniform reversal's energy against its polarisation, on the route where it's least, against the coercive fields along c of (111) HfO2 films with Ce, Y or Zr: 7.7 times as large on 5 values (mark 50%). This missed our marks. Films switch by nuclei and moving walls."], "members": [{"member": "Hf0.5Zr0.5O2", "r²SCAN+rVV10": 126.7, "r²SCAN": 137.9, "PBEsol": 126.7, "LDA": 125.1, "HSE06": 150.9}, {"member": "HfO2", "r²SCAN+rVV10": 142.1, "r²SCAN": 153.6, "PBEsol": 140.9, "LDA": 139.2, "HSE06": 163.6}, {"member": "ZrO2", "r²SCAN+rVV10": 108.8, "r²SCAN": 119.9, "PBEsol": 111.7, "LDA": 109.8, "HSE06": 138.1}], "agreement": {"margin": 2.0, "all methods": {"on_each_member's_sign": {"agree": 3, "disagree": 0}, "on_each_pair's_order": {"agree": 3, "disagree": 0}}, "r²SCAN against r²SCAN+rVV10": {"on_each_member's_sign": {"agree": 3, "disagree": 0}, "on_each_pair's_order": {"agree": 3, "disagree": 0}, "mean_difference": 11.3, "mean_absolute_difference_as_percent_of_the_mean_size": 9.0, "mean_absolute_difference_in_changes_between_members_as_percent_of_their_mean_size": 1.2}, "PBEsol against r²SCAN+rVV10": {"on_each_member's_sign": {"agree": 3, "disagree": 0}, "on_each_pair's_order": {"agree": 3, "disagree": 0}, "mean_difference": 0.567, "mean_absolute_difference_as_percent_of_the_mean_size": 1.1, "mean_absolute_difference_in_changes_between_members_as_percent_of_their_mean_size": 12.3}, "LDA against r²SCAN+rVV10": {"on_each_member's_sign": {"agree": 3, "disagree": 0}, "on_each_pair's_order": {"agree": 3, "disagree": 0}, "mean_difference": -1.17, "mean_absolute_difference_as_percent_of_the_mean_size": 1.5, "mean_absolute_difference_in_changes_between_members_as_percent_of_their_mean_size": 11.7}, "HSE06 against r²SCAN+rVV10": {"on_each_member's_sign": {"agree": 3, "disagree": 0}, "on_each_pair's_order": {"agree": 3, "disagree": 0}, "mean_difference": 25.0, "mean_absolute_difference_as_percent_of_the_mean_size": 19.9, "mean_absolute_difference_in_changes_between_members_as_percent_of_their_mean_size": 23.4}}}, {"quantity": "the barrier on the lowest free path found, in meV per formula unit", "methods_and_checks": ["DFT, from structures that the learned potential PET-MAD proposed. Each semilocal functional has its own relaxations, and any other method is a single point on those of r²SCAN+rVV10. A film is a bulk cell, strained from its own composition's stress-free polar phase. A barrier is its top over the starting state, so it leaves out the larger climb from any lower structure on the way. On a free path the rows of atoms needn't reverse in step, so its barrier depends on the cell's size. The main method is r²SCAN+rVV10. The other methods have only the saddle that is highest in the main one. Barriers have no measured values. The nearest checks against measurements follow, for r²SCAN+rVV10. The steepest slope of a uniform reversal's energy against its polarisation, on the route where it's least, against the coercive fields along c of (111) HfO2 films with Ce, Y or Zr: 7.7 times as large on 5 values (mark 50%). This missed our marks. Films switch by nuclei and moving walls."], "members": [{"member": "Hf0.5Zr0.5O2", "note": "Its own record lists a doubt. In PET-MAD the free path passes through a structure 43 meV per formula unit below both polar states. The barrier that is given counts from the start, and the climb out of that structure is larger.", "r²SCAN+rVV10": 35.4, "r²SCAN": 37.0, "PBEsol": 34.5, "LDA": 35.6, "HSE06": 39.3}, {"member": "HfO2", "note": "Its own record lists a doubt. In PET-MAD the free path passes through a structure 62 meV per formula unit below both polar states. The barrier that is given counts from the start, and the climb out of that structure is larger.", "r²SCAN+rVV10": 37.0, "r²SCAN": 37.6, "PBEsol": 34.7, "LDA": 37.0, "HSE06": 38.9}, {"member": "ZrO2", "r²SCAN+rVV10": 26.8, "r²SCAN": 24.8, "PBEsol": 25.8, "LDA": 21.5, "HSE06": 24.3}], "agreement": {"margin": 2.0, "all methods": {"on_each_member's_sign": {"agree": 3, "disagree": 0}, "on_each_pair's_order": {"agree": 2, "disagree": 0, "too_close_to_tell": 1}}, "r²SCAN against r²SCAN+rVV10": {"on_each_member's_sign": {"agree": 3, "disagree": 0}, "on_each_pair's_order": {"agree": 2, "disagree": 0, "too_close_to_tell": 1}, "mean_difference": 0.0667, "mean_absolute_difference_as_percent_of_the_mean_size": 4.2, "mean_absolute_difference_in_changes_between_members_as_percent_of_their_mean_size": 35.3}, "PBEsol against r²SCAN+rVV10": {"on_each_member's_sign": {"agree": 3, "disagree": 0}, "on_each_pair's_order": {"agree": 2, "disagree": 0, "too_close_to_tell": 1}, "mean_difference": -1.4, "mean_absolute_difference_as_percent_of_the_mean_size": 4.2, "mean_absolute_difference_in_changes_between_members_as_percent_of_their_mean_size": 13.7}, "LDA against r²SCAN+rVV10": {"on_each_member's_sign": {"agree": 3, "disagree": 0}, "on_each_pair's_order": {"agree": 2, "disagree": 0, "too_close_to_tell": 1}, "mean_difference": -1.7, "mean_absolute_difference_as_percent_of_the_mean_size": 5.5, "mean_absolute_difference_in_changes_between_members_as_percent_of_their_mean_size": 53.9}, "HSE06 against r²SCAN+rVV10": {"on_each_member's_sign": {"agree": 3, "disagree": 0}, "on_each_pair's_order": {"agree": 2, "disagree": 0, "too_close_to_tell": 1}, "mean_difference": 1.1, "mean_absolute_difference_as_percent_of_the_mean_size": 8.4, "mean_absolute_difference_in_changes_between_members_as_percent_of_their_mean_size": 62.7}}}, {"quantity": "the polarisation that reverses by the tetragonal structure, in μC/cm²", "methods_and_checks": ["DFT, from structures that the learned potential PET-MAD proposed. Each semilocal functional has its own relaxations, and any other method is a single point on those of r²SCAN+rVV10. A film is a bulk cell, strained from its own composition's stress-free polar phase. The nearest checks against measurements follow, for r²SCAN+rVV10. The polarisation by the tetragonal route, against spontaneous ones inferred from Y-doped HfO2 films: 12% off on 3 values (mark 20%). This met our marks. That polarisation, against √3 times the remanent one of (111) HfO2 films with Ce, Y or Zr: 2.1 times as large on 5 values (mark 20%); the changes are 46% off; 2 of 2 go the right way. This missed our marks. A remanent value counts only the part of a film that is polar and switches."], "members": [{"member": "Hf0.5Zr0.5O2", "r²SCAN+rVV10": 56.8, "r²SCAN": 54.8, "PBEsol": 57.2, "LDA": 59.0}, {"member": "HfO2", "r²SCAN+rVV10": 56.8, "r²SCAN": 54.8, "PBEsol": 57.0, "LDA": 59.2}, {"member": "ZrO2", "r²SCAN+rVV10": 56.5, "r²SCAN": 54.3, "PBEsol": 56.7, "LDA": 58.2}], "agreement": {"margin": 0.3, "all methods": {"on_each_member's_sign": {"agree": 3, "disagree": 0}, "on_each_pair's_order": {"agree": 0, "disagree": 0, "too_close_to_tell": 3}}, "r²SCAN against r²SCAN+rVV10": {"on_each_member's_sign": {"agree": 3, "disagree": 0}, "on_each_pair's_order": {"agree": 0, "disagree": 0, "too_close_to_tell": 3}, "mean_difference": -2.07, "mean_absolute_difference_as_percent_of_the_mean_size": 3.6, "mean_absolute_difference_in_changes_between_members_as_percent_of_their_mean_size": null}, "PBEsol against r²SCAN+rVV10": {"on_each_member's_sign": {"agree": 3, "disagree": 0}, "on_each_pair's_order": {"agree": 0, "disagree": 0, "too_close_to_tell": 3}, "mean_difference": 0.267, "mean_absolute_difference_as_percent_of_the_mean_size": 0.5, "mean_absolute_difference_in_changes_between_members_as_percent_of_their_mean_size": null}, "LDA against r²SCAN+rVV10": {"on_each_member's_sign": {"agree": 3, "disagree": 0}, "on_each_pair's_order": {"agree": 0, "disagree": 0, "too_close_to_tell": 3}, "mean_difference": 2.1, "mean_absolute_difference_as_percent_of_the_mean_size": 3.7, "mean_absolute_difference_in_changes_between_members_as_percent_of_their_mean_size": null}}}, {"quantity": "the polarisation that reverses across the cation planes, in μC/cm²", "methods_and_checks": ["DFT, from structures that the learned potential PET-MAD proposed. Each semilocal functional has its own relaxations, and any other method is a single point on those of r²SCAN+rVV10. A film is a bulk cell, strained from its own composition's stress-free polar phase. The nearest checks against measurements follow, for r²SCAN+rVV10. The polarisation by the tetragonal route, against spontaneous ones inferred from Y-doped HfO2 films: 12% off on 3 values (mark 20%). This met our marks. That polarisation, against √3 times the remanent one of (111) HfO2 films with Ce, Y or Zr: 2.1 times as large on 5 values (mark 20%); the changes are 46% off; 2 of 2 go the right way. This missed our marks. A remanent value counts only the part of a film that is polar and switches."], "members": [{"member": "Hf0.5Zr0.5O2", "r²SCAN+rVV10": 70.5, "r²SCAN": 71.8, "PBEsol": 70.4, "LDA": 70.8}, {"member": "HfO2", "r²SCAN+rVV10": 71.3, "r²SCAN": 72.5, "PBEsol": 71.1, "LDA": 71.2}, {"member": "ZrO2", "r²SCAN+rVV10": 69.8, "r²SCAN": 71.2, "PBEsol": 70.1, "LDA": 70.7}], "agreement": {"margin": 0.3, "all methods": {"on_each_member's_sign": {"agree": 3, "disagree": 0}, "on_each_pair's_order": {"agree": 2, "disagree": 0, "too_close_to_tell": 1}}, "r²SCAN against r²SCAN+rVV10": {"on_each_member's_sign": {"agree": 3, "disagree": 0}, "on_each_pair's_order": {"agree": 3, "disagree": 0}, "mean_difference": 1.3, "mean_absolute_difference_as_percent_of_the_mean_size": 1.8, "mean_absolute_difference_in_changes_between_members_as_percent_of_their_mean_size": 13.3}, "PBEsol against r²SCAN+rVV10": {"on_each_member's_sign": {"agree": 3, "disagree": 0}, "on_each_pair's_order": {"agree": 2, "disagree": 0, "too_close_to_tell": 1}, "mean_difference": 0.0, "mean_absolute_difference_as_percent_of_the_mean_size": 0.3, "mean_absolute_difference_in_changes_between_members_as_percent_of_their_mean_size": 33.3}, "LDA against r²SCAN+rVV10": {"on_each_member's_sign": {"agree": 3, "disagree": 0}, "on_each_pair's_order": {"agree": 2, "disagree": 0, "too_close_to_tell": 1}, "mean_difference": 0.367, "mean_absolute_difference_as_percent_of_the_mean_size": 0.6, "mean_absolute_difference_in_changes_between_members_as_percent_of_their_mean_size": 66.7}}}]}